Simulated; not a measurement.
{"formula": "RbCu2TaTe4", "space_group": "Ama2", "property": "Seebeck coefficient against doping and temperature", "of": {"carriers": "holes"}, "method": {"name": "Boltzmann equation at a constant relaxation time, on r²SCAN's bands with spin–orbit coupling and without rVV10", "program": "The DFT code and BoltzTraP2 26.3.1", "known_error": "In our only tests with gaps over 1 eV in r²SCAN, on three oxides and TiCoSb, whose gaps reach 2.2 eV, it fell short of all 14 measured coefficients, typically by a third. Our checks add no k-points between the lines that a note describes, so a value can occasionally be off by several times what they show, above all where many bands cross near an edge, as in a supercell."}, "notes": ["Each mass is that of one parabolic band with as many holes and the same conductivity or Seebeck coefficient. Those are of the holes alone, and count the undoped crystal's own among them.", "The values without an axis are for grains of all orientations side by side.", "While one sign of carrier conducts, the coefficient depends on how the relaxation time changes with energy, and not on its length. The second set of values has scattering in proportion to the density of states, which in doped crystals missed measurements by more, nearly always falling short, and sometimes had the wrong sign.", "The highest power factor is sought among the dopings of 10¹⁷ to 10²¹ per cm³ that give the coefficient the carriers' own sign, and leave the Fermi level within 0.5 eV of the gap.", "Doping only moves the Fermi level in the static crystal's bands, which is crude at 10²¹ per cm³. Phonon drag and polarons are left out, and whether the crystal can be so doped or so heated isn't calculated.", "The remaining notes are on the crystal's structure and ground state.", "r²SCAN+rVV10 puts Cu's and Ag's filled d levels too high, so such a compound's gap is typically 0.6 to 1.1 eV too narrow, and can close."], "caution": "Some of these results are doubtful; see the notes after them.", "structure": {"cell": {"a": 8.153, "b": 20.351, "c": 5.95}, "sites": [["Rb", "4b", 0.25, 0.186, 0], ["Cu", "4a", 0, 0, 0.2538], ["Cu", "4b", 0.25, 0.396, 0.2438], ["Ta", "4b", 0.25, 0.3957, 0.7435], ["Te", "4b", 0.25, 0.2907, 0.491], ["Te", "4b", 0.25, 0.5018, 0.4845], ["Te", "8c", 0.0123, 0.1052, 0.4985]], "relaxed_in": "r²SCAN+rVV10", "starting_structure": "a calculated one from the Materials Project"}, "values": {"net_doping_per_cm3": [1e+18, 1e+19, 1e+20, 1e+21], "seebeck_coefficient_microvolt_per_K": {"300 K": [526, 330, 155, 50], "600 K": [632, 434, 244, 88], "900 K": [675, 489, 294, 116]}, "seebeck_coefficient_with_scattering_by_density_of_states_microvolt_per_K": {"300 K": [457, 261, 90, 13], "600 K": [556, 358, 170, 37], "900 K": [612, 419, 225, 63]}, "seebeck_coefficient_by_axis_microvolt_per_K": {"a": {"300 K": [542, 347, 171, 54], "600 K": [646, 449, 256, 85], "900 K": [684, 493, 297, 107]}, "b": {"300 K": [498, 303, 135, 31], "600 K": [607, 410, 221, 59], "900 K": [649, 463, 268, 87]}, "c": {"300 K": [518, 322, 140, 51], "600 K": [618, 420, 231, 110], "900 K": [670, 494, 301, 146]}}, "conductivity_over_relaxation_time_1e18_per_ohm_m_s": {"300 K": [0.034, 0.34, 3.1, 19], "600 K": [0.026, 0.26, 2.4, 17], "900 K": [0.021, 0.2, 1.9, 15]}, "conductivity_over_relaxation_time_by_axis_1e18_per_ohm_m_s": {"a": {"300 K": [0.049, 0.49, 4.8, 38], "600 K": [0.043, 0.43, 4.2, 32], "900 K": [0.036, 0.35, 3.4, 27]}, "b": {"300 K": [0.019, 0.18, 1.4, 7.5], "600 K": [0.012, 0.12, 1.0, 6.0], "900 K": [0.0083, 0.08, 0.76, 4.9]}, "c": {"300 K": [0.033, 0.33, 2.9, 12], "600 K": [0.022, 0.22, 2.1, 13], "900 K": [0.018, 0.17, 1.6, 13]}}, "undoped_seebeck_coefficient_microvolt_per_K": {"600 K": 564, "900 K": 366}, "undoped_seebeck_coefficient_with_scattering_by_density_of_states_microvolt_per_K": {"600 K": 951, "900 K": 613}, "undoped_seebeck_coefficient_by_axis_microvolt_per_K": {"a": {"600 K": 809, "900 K": 542}, "b": {"600 K": 560, "900 K": 377}, "c": {"600 K": 224, "900 K": 107}}, "undoped_conductivity_over_relaxation_time_1e18_per_ohm_m_s": {"600 K": 3.3e-05, "900 K": 0.0036}, "undoped_conductivity_over_relaxation_time_by_axis_1e18_per_ohm_m_s": {"a": {"600 K": 5e-05, "900 K": 0.0055}, "b": {"600 K": 1.5e-05, "900 K": 0.0014}, "c": {"600 K": 3.5e-05, "900 K": 0.0038}}, "undoped_carriers_of_each_sign_per_cm3": {"600 K": 960000000000000.0, "900 K": 1.3e+17}, "fermi_level_below_the_valence_band_top_eV": {"300 K": [-0.09, -0.03, 0.04, 0.19], "600 K": [-0.25, -0.13, -0.01, 0.18], "900 K": [-0.44, -0.26, -0.08, 0.15]}, "conductivity_mass_in_electron_masses": {"300 K": [0.83, 0.84, 0.92, 1.5], "600 K": [1.1, 1.1, 1.2, 1.6], "900 K": [1.4, 1.4, 1.5, 1.9]}, "seebeck_mass_in_electron_masses": {"300 K": [1.3, 1.3, 1.4, 1.7], "600 K": [1.5, 1.5, 1.5, 1.5], "900 K": [1.5, 1.5, 1.5, 1.4]}, "highest_power_factor_over_relaxation_time_1e10_W_per_m_K2_s": {"300 K": 7.5, "600 K": 17, "900 K": 24}, "doping_at_that_power_factor_per_cm3": {"300 K": 1e+20, "600 K": 3e+20, "900 K": 4e+20}, "seebeck_coefficient_at_that_power_factor_microvolt_per_K": {"300 K": 139, "600 K": 157, "900 K": 175}, "gap_of_these_bands_eV": 1.29}, "ground_state": {"method": "r²SCAN+rVV10", "program": "dft", "energy_above_hull_meV_per_atom": 0, "magnetic_order": "none"}, "notes_on_the_results": {"notes": ["The undoped crystal's own electrons and holes change the coefficient by 10 μV/K or more up to 10¹⁸ per cm³ at 900 K, and the second set's often at heavier doping and lower temperature too. Those values hang on the gap, and on giving electrons and holes the same relaxation time. r²SCAN usually makes a gap too narrow. HSE06 gives these bands a gap of 1.70 eV.", "The bands have a gap of 1.29 eV, against a gap of 1.37 eV without spin–orbit coupling.", "Within 0.3 eV of their top, the valence bands have maxima at the zone-boundary point k = (0, 0.5, 0.5) (2 valleys), at the zone-boundary point k = (0, 1, 0) (one valley, 0.05 eV lower) and at a point near k = (0.06, 0, 0.5) (2 valleys, 0.15 eV lower). Here k is in the reciprocal axes of the conventional cell. Valleys with a barrier of under 15 meV between them count as one. Where two bands cross, the interpolation can make the crossing look like a valley.", "The sums count the calculated bands' states within 1.2 eV of the band edges, with BoltzTraP2's limit on the Fermi function's argument (fd._FD_XMAX) set to 60. For the second set, our script finds the mean squared velocity at each energy in bins of 0.005 meV, on up to eight randomly shifted k-meshes.", "BoltzTraP2 interpolated the bands from 597 k-points that symmetry leaves distinct, and misses further points near the edges by about 2 meV. The crystal's lattice planes lie up to 10.2 Å apart, so each k-point near a band edge was put on a line of 16 across the zone, at right angles to those planes. As a check, the sums were repeated with lines of half as many, and with a Fourier series that is smoother from one line to the next, each time with other random shifts. That changes the given tables of Seebeck coefficients and conductivities by 2% or less, with a coefficient's size taken as at least 86 μV/K and at most 500.", "The undoped values hang on the gap, and the coefficient above all on the assumption that electrons and holes have the same relaxation time. At 600 K they hold only for a perfect crystal, since a real one's defects can outnumber so few carriers. At 300 K so few carriers cross the gap that they aren't given."]}, "run_times": {"this_property": ["r²SCAN single point, 2 runs (16 atoms): 28 s (24 k-points) and 57 s (80 k-points) on 4 vCPUs (AMD EPYC).", "r²SCAN single point with band energies, 2 runs (16 atoms, 24 k-points): 35 s (bands at 55 k-points) and 37 s (bands at 64 k-points) on 16 vCPUs (AMD EPYC).", "r²SCAN+SOC single point with band energies, 3 runs (16 atoms, 24 k-points): from 66 s (bands at 24 k-points) to 4.2 min (bands at 121 k-points) on 16 vCPUs (Intel Xeon), summing to 7.4 min.", "r²SCAN+SOC single point with band energies, 3 runs (16 atoms, 24 k-points, bands at 142 k-points): 3.4 to 7.8 min each on 16 vCPUs (Intel Xeon), summing to 16 min.", "BoltzTraP2, band interpolation and Boltzmann transport, 3 runs (16 atoms, 32 bands): from 18 s (323 irreducible k-points) to 28 s (597 irreducible k-points) on 4 vCPUs (AMD EPYC), summing to 74 s.", "BoltzTraP2, band interpolation and search for valleys (16 atoms, 32 bands, 177 irreducible k-points): 4 s on 4 vCPUs (Intel Xeon).", "Together these used 6.7 vCPU-hours."]}}